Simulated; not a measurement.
{"formula": "BS", "space_group": "R3m", "property": "band gap", "method": {"name": "HSE06, without phonons or spin–orbit coupling, but for the values that name the coupling", "program": "dft", "known_error": "In our tests on 150 semiconductors to which it gave 1 to 4 eV, HSE06 missed the measured gap by 0.3 eV on average, and was up to about 1 eV too narrow in ionic ones."}, "notes": ["HSE06's band edges were sought on its k-mesh, at points where the ground state's bands lie at or near their edges, and where its own levels pointed to a narrower gap. So a place that symmetry doesn't fix is usually taken from those bands, and is only rough.", "Coordinates of k are in the reciprocal axes of the conventional cell."], "structure": {"cell": {"a": 3.035, "c": 20.69}, "sites": [["B", "3a", 0, 0, 0], ["B", "3a", 0, 0, 0.0833], ["S", "3a", 0, 0, 0.2925], ["S", "3a", 0, 0, 0.4575]], "relaxed_in": "r²SCAN+rVV10", "starting_structure": "a calculated one from the Alexandria database"}, "values": {"band_gap_eV": 2.94, "gap_type": "indirect", "valence_top_at": "zone-boundary point k = (0, 0, 1.5)", "conduction_bottom_at": "near k = (0, 0.38, 0.02)", "least_direct_gap_eV": 4.24, "least_direct_gap_at": "near k = (0, 0.14, 1.49)", "band_gap_with_spin_orbit_eV": 2.94}, "measured": ["Measured on BS (rhombohedral layered r-BS, R-3m): band gap 3.1 eV (powder, 300 K, UV-visible absorption spectroscopy)."], "ground_state": {"method": "r²SCAN+rVV10", "program": "dft", "energy_above_hull_meV_per_atom": 10, "band_gap_eV": 2.22, "magnetic_order": "none"}, "notes_on_the_results": {"notes": ["Spin–orbit coupling doesn't change the gap in r²SCAN on this structure, and so is taken not to change HSE06's.", "The remaining notes are on the crystal's structure and ground state.", "The crystal's relaxation began in space group Cm with 4 atoms in the primitive cell, and ended within 0.03 Å of the higher symmetry of space group R3m.", "The crystal lies 10 meV per atom above another structure of this formula, one from our own calculations in space group C2/m."]}, "run_times": {"this_property": ["HSE06 single point with band energies, 2 runs (4 atoms, 192 k-points): 9 s (bands at 1 k-point) and 10 s (bands at 7 k-points) on 16 vCPUs (AMD EPYC).", "r²SCAN single point, 2 runs (4 atoms): 6 s (192 k-points) and 11 s (720 k-points) on 4 vCPUs (AMD EPYC).", "r²SCAN single point with band energies, 2 runs (4 atoms, 192 k-points): 6 s (bands at 87 k-points) and 11 s (bands at 289 k-points) on 4 vCPUs (AMD EPYC).", "r²SCAN+SOC single point with band energies (4 atoms, 192 k-points, with a search for the band edges over many further k-points): 31 s on 4 vCPUs (Intel Xeon).", "Together these used 9.4 vCPU-minutes.", "Of these, the runs added for a study of the band edges with spin–orbit coupling (methods run: r²SCAN, r²SCAN+SOC) used 4.3 vCPU-minutes.", "A calculation may also rest on runs that weren't added for it."]}}